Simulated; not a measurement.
{"formula": "PtAu5", "space_group": "Cmmm", "property": "relaxed structure and formation energy", "method": {"name": "r²SCAN", "program": "dft", "known_error": "On alloys and other crystals with few anions or none in our tests, it missed measured formation enthalpies by 0.05 eV per atom and volumes by 1.5% on average. Its competing phases and elements may have used any of our builds. Put on one zero, their energies agreed within 0.13 meV per atom in nine of ten, but about one magnetic run in fifty ended in another state."}, "notes": ["A learned potential took the relaxation's first steps, and DFT finished it. No distortion of lower symmetry was looked for, except any that an order of spins or orbitals brings, so the crystal may be unstable against one.", "The values with spin–orbit coupling rest on a further run, with no atom moved. All the others leave it out.", "The hull is built from a list of measured and predicted phases of these elements, in the same method. Most of those were relaxed by a learned potential and then loosely by DFT, which in a few left the potential's cell as it was.", "In our tests the cohesive energies of 22 transition metals missed by 0.4 eV per atom on average, and a compound carries its elements' errors in proportion.", "The states at the Fermi level are averaged over about 0.1 eV.", "A label such as Au1 counts that element's sites, in the structure's order.", "The formation energy is relative to fcc Pt and fcc Au.", "Our list of phases has no other structure of this formula, so none was compared."], "values": {"formation_energy_eV_per_atom": 0.013, "energy_above_hull_meV_per_atom": 13, "cohesive_energy_eV_per_atom": 3.79, "band_gap_eV": 0.0, "states_at_fermi_level_per_eV_per_atom": 0.29, "unenhanced_sommerfeld_coefficient_mJ_per_K2_per_mol_of_atoms": 0.67, "density_g_per_cm3": 19.09, "volume_Å3_per_atom": 17.11, "magnetic_order": "none", "formation_energy_with_spin_orbit_eV_per_atom": 0.012, "band_gap_with_spin_orbit_eV": 0.0, "states_at_fermi_level_with_spin_orbit_per_eV_per_atom": 0.31, "dimensions_of_bonding": 3, "is_polar": false, "nearest_neighbours_Å": {"Pt–Au": 2.85, "Au–Au": 2.86}, "neighbours": {"Pt": "12 Au (4 at 2.85, 4 at 2.89 and 4 at 2.92 Å) [cuboctahedron]", "Au1": "8 Au (4 at 2.86 and 4 at 2.87 Å) and 4 Pt at 2.92 Å [cuboctahedron]", "Au2": "10 Au at 2.86 to 2.92 Å and 2 Pt at 2.89 Å [cuboctahedron]", "Au3": "2 Pt at 2.85 Å and 10 Au at 2.87 to 2.93 Å [cuboctahedron]"}, "lowest_mixture_of_other_formulas": [{"formula": "Au", "share_of_atoms": 0.833}, {"formula": "Pt", "share_of_atoms": 0.167}], "energy_above_that_mixture_meV_per_atom": 13}, "structure": {"cell": {"a": 4.166, "b": 12.036, "c": 4.094}, "sites": [["Pt", "2a", 0, 0, 0], ["Au", "2c", 0.5, 0, 0.5], ["Au", "4i", 0, 0.3342, 0], ["Au", "4j", 0, 0.1645, 0.5]], "relaxed_in": "r²SCAN", "before_relaxation": {"source": "a calculated one from the Alexandria database", "space_group": "Cmmm", "cell": {"a": 4.185, "b": 12.245, "c": 4.122}, "sites": [["Pt", "2a", 0, 0, 0], ["Au", "2c", 0.5, 0, 0.5], ["Au", "4i", 0, 0.3343, 0], ["Au", "4j", 0, 0.1645, 0.5]]}}, "notes_on_the_results": {"notes": ["The relaxed crystal is itself among the listed phases, one from Alexandria.", "No lower state came from starting with parallel spins."]}, "run_times": {"relaxation_and_ground_state": ["The learned potential PET-MAD, first guess at the structure, which DFT may not use (6 atoms): 12 s on 4 vCPUs (AMD EPYC).", "r²SCAN single point, 5 runs (6 atoms): from 9 s (288 k-points, light settings) to 18 s (288 k-points, spin-polarised, light settings) on 4 vCPUs (AMD EPYC), summing to 70 s.", "r²SCAN relaxation (6 atoms, 378 k-points, 7 steps): 28 s on 4 vCPUs (AMD EPYC).", "r²SCAN relaxation (6 atoms, 864 k-points, 8 steps): 15 s on 16 vCPUs (AMD EPYC).", "r²SCAN single point with band energies (6 atoms, 480 k-points, bands at 358 k-points): 8 s on 16 vCPUs (AMD EPYC).", "r²SCAN single point with density of states (6 atoms, 192 k-points, 1,536-point k-mesh for the density of states): 17 s on 4 vCPUs (AMD EPYC).", "r²SCAN+SOC single point with density of states (6 atoms, 192 k-points, 1,536-point k-mesh for the density of states): 21 s on 16 vCPUs (AMD EPYC).", "Together these used 20 vCPU-minutes."]}}